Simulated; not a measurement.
{"material": "amorphous Ga₀.₈Si₀.₂O₁.₃₇N₀.₁₅ on GaN", "family": "amorphous insulators on GaN and silicon carbide", "design": {"channel": "GaN", "host": "Ga", "guest": "Si", "share": 0.2, "nitrogen": 0.1}, "what": "one cell of amorphous Ga₀.₈Si₀.₂O₁.₃₇N₀.₁₅", "formula": "Ga40N8O68Si10", "method": "Quenched from the melt with the learned potential PET-MAD, which also gave the vibrations, and relaxed with its cell in r²SCAN (our DFT code). The gap with vibrations is from one snapshot, so its difference from the gap at rest is noisy. A gap is at Γ. It passes over one filled level for every 20 anions, and up to as many empty ones that are spread over fewer than ten atoms. The optical permittivity is from r²SCAN in VASP.", "check_against_measurements": {"summary": "Barriers for holes were compared with 18 photoemission values from three groups, mostly of simple oxides on GaN. A change of insulator within one group's values was 0.63 eV off, against 1.03 eV for predicting no change, but among the metal oxides alone it was hardly better than predicting no change. Barriers for electrons failed the same check (1.6 eV off, no better than no change), and oxynitrides, the interface's own dipole and the other properties are unchecked.", "properties": {"barrier for holes": {"bar": "missed, with an error in a change of 0.63 eV, where 0.5 was allowed and predicting no change gives 1.03", "least_change_taken_as_resolved": "0.65 eV"}}, "failed": {"barrier for electrons": "an error in a change of 1.63 eV, against a bar of 0.50 and 1.60 for predicting no change"}}, "known_limit": "Against 12 measured cases on GaN and SiC, ten of this method's conduction edges were within about 0.8 eV, as often high as low. MgO's was about 3 eV too low, and that of an oxide of Al and Ti 1.5 eV too high. So a change in the barrier for electrons between insulators was no better than predicting none.", "caveats": ["By our own rule, a cell is partly crystallised if its cations' strongest Bragg peak is over half a perfect crystal's. Glassy ones have 0.15 to 0.4 of it, and some lie between.", "The hybrid's gaps of these glasses can miss those of real films by about 2 eV either way. Silica's is 9.9 eV against a measured 8.9 (Afanas'ev and Stesmans, 2000), and MgO's barriers on GaN are 2.3 eV for holes and 0.1 for electrons, against a measured 1.2 and 2.8 (Supardan and colleagues, 2019)."], "quench_ps": 14.7, "partly_crystallised": false, "density_g_cm3": 4.374, "optical_permittivity_zz": 3.247, "gap_ev": {"r2scan": 2.845, "hse06": 3.957, "dielectric_dependent_pbe0": 5.259, "dielectric_dependent_pbe0_with_vibrations": 5.083}, "cations": {"Ga": {"anions_around": 4.325, "median_bond_angstrom": 1.903}, "Si": {"anions_around": 4.0, "median_bond_angstrom": 1.641}}, "largest_force_left_ev_angstrom": 0.032, "structure_from_learned_potential": {"lattice_angstrom": [[11.754, 0.0, 0.0], [0.0, 11.754, 0.0], [0.0, 0.0, 11.754]], "sites_fractional": [["Ga", 0.7086, 0.1923, 0.3096], ["O", 0.8818, 0.842, 0.2018], ["O", 0.4441, 0.2385, 0.4937], ["O", 0.7868, 0.4789, 0.1297], ["O", 0.4667, 0.639, 0.2324], ["Ga", 0.4648, 0.2392, 0.7476], ["O", 0.2686, 0.8261, 0.28], ["Ga", 0.2639, 0.5902, 0.5245], ["O", 0.5546, 0.4753, 0.1219], ["Ga", 0.8032, 0.9393, 0.3068], ["Ga", 0.3454, 0.12, 0.5479], ["O", 0.0928, 0.145, 0.9483], ["O", 0.6801, 0.7261, 0.1172], ["Ga", 0.0576, 0.7829, 0.8889], ["O", 0.872, 0.3184, 0.8848], ["Ga", 0.3107, 0.0122, 0.8046], ["Ga", 0.4398, 0.1668, 0.2671], ["N", 0.3779, 0.8686, 0.8467], ["Ga", 0.4976, 0.5295, 0.4754], ["Ga", 0.5477, 0.9567, 0.2964], ["Ga", 0.4185, 0.4842, 0.2112], ["Ga", 0.0556, 0.0558, 0.8177], ["N", 0.8445, 0.0999, 0.3033], ["Si", 0.7523, 0.9226, 0.5771], ["Si", 0.675, 0.3967, 0.1203], ["O", 0.1824, 0.402, 0.3509], ["O", 0.0443, 0.5357, 0.2318], ["Ga", 0.1765, 0.2382, 0.679], ["Si", 0.1165, 0.2655, 0.0144], ["O", 0.2277, 0.2366, 0.5332], ["Ga", 0.4791, 0.5401, 0.8486], ["O", 0.3986, 0.7017, 0.0171], ["O", 0.6879, 0.8422, 0.8849], ["O", 0.2337, 0.611, 0.3611], ["O", 0.4767, 0.8508, 0.6379], ["O", 0.203, 0.0343, 0.2026], ["O", 0.2889, 0.8872, 0.0699], ["Ga", 0.8654, 0.687, 0.6974], ["Ga", 0.2688, 0.5961, 0.0146], ["O", 0.7757, 0.3428, 0.6809], ["Si", 0.1755, 0.5197, 0.2682], ["O", 0.8751, 0.1701, 0.5881], ["O", 0.0145, 0.9907, 0.0983], ["Ga", 0.7543, 0.1703, 0.7047], ["Ga", 0.6671, 0.8764, 0.0563], ["N", 0.323, 0.5185, 0.8778], ["O", 0.0736, 0.2444, 0.1415], ["O", 0.9705, 0.4833, 0.7607], ["O", 0.4498, 0.2684, 0.9004], ["O", 0.0419, 0.2679, 0.7448], ["O", 0.2551, 0.2893, 0.0123], ["O", 0.4145, 0.0054, 0.224], ["Ga", 0.8977, 0.4779, 0.2401], ["Si", 0.783, 0.245, 0.959], ["O", 0.128, 0.9282, 0.8919], ["O", 0.7199, 0.2622, 0.4525], ["O", 0.9154, 0.0171, 0.7869], ["O", 0.6259, 0.9332, 0.5113], ["O", 0.4869, 0.8339, 0.3629], ["N", 0.2685, 0.5146, 0.1533], ["Si", 0.3967, 0.8404, 0.9882], ["O", 0.839, 0.1867, 0.0673], ["Ga", 0.2133, 0.6026, 0.7696], ["Ga", 0.9157, 0.103, 0.4532], ["Si", 0.9864, 0.366, 0.8271], ["O", 0.9794, 0.7586, 0.7607], ["Ga", 0.386, 0.1847, 0.0166], ["O", 0.306, 0.2255, 0.3174], ["N", 0.1521, 0.5628, 0.6306], ["Ga", 0.8436, 0.3214, 0.5407], ["O", 0.571, 0.1117, 0.3377], ["O", 0.2877, 0.0225, 0.4453], ["O", 0.5419, 0.4251, 0.7683], ["O", 0.673, 0.9443, 0.2077], ["N", 0.7111, 0.0036, 0.6952], ["O", 0.5129, 0.889, 0.0411], ["O", 0.7716, 0.7903, 0.6105], ["Si", 0.9232, 0.8928, 0.0766], ["O", 0.6191, 0.6503, 0.4902], ["Ga", 0.5517, 0.9979, 0.6573], ["Ga", 0.3145, 0.3621, 0.8839], ["Ga", 0.9324, 0.1903, 0.1888], ["Ga", 0.2015, 0.1099, 0.3502], ["O", 0.9633, 0.7819, 0.0101], ["O", 0.8856, 0.6067, 0.565], ["O", 0.6685, 0.3124, 0.2268], ["Ga", 0.6516, 0.7009, 0.8401], ["Ga", 0.7768, 0.6689, 0.4675], ["O", 0.7364, 0.1473, 0.8671], ["Ga", 0.0475, 0.3254, 0.3847], ["O", 0.5076, 0.6811, 0.7667], ["O", 0.9222, 0.3271, 0.2819], ["Ga", 0.5476, 0.6402, 0.0929], ["O", 0.7379, 0.6025, 0.7525], ["O", 0.4704, 0.2263, 0.132], ["O", 0.0744, 0.3742, 0.9381], ["Ga", 0.1572, 0.0123, 0.0303], ["Ga", 0.5377, 0.7854, 0.5008], ["O", 0.822, 0.594, 0.3239], ["Ga", 0.5858, 0.2885, 0.5258], ["O", 0.1656, 0.6681, 0.9103], ["N", 0.4166, 0.0819, 0.6931], ["Si", 0.2976, 0.9326, 0.2043], ["O", 0.0561, 0.1601, 0.3889], ["O", 0.1823, 0.0802, 0.7264], ["Si", 0.4103, 0.7785, 0.7386], ["O", 0.3024, 0.7113, 0.6923], ["Ga", 0.3252, 0.3431, 0.4366], ["O", 0.3066, 0.2994, 0.7418], ["O", 0.5986, 0.2108, 0.6646], ["O", 0.7538, 0.7965, 0.3682], ["Ga", 0.675, 0.4615, 0.6976], ["O", 0.8525, 0.9607, 0.4866], ["O", 0.6091, 0.4424, 0.5487], ["Ga", 0.3682, 0.7198, 0.3272], ["Ga", 0.7819, 0.7146, 0.234], ["O", 0.4495, 0.4266, 0.3506], ["O", 0.3602, 0.4638, 0.5395], ["O", 0.6808, 0.329, 0.9988], ["Ga", 0.7809, 0.9774, 0.8505], ["O", 0.4044, 0.671, 0.4785], ["N", 0.974, 0.3921, 0.503], ["O", 0.3053, 0.0678, 0.9564], ["O", 0.8066, 0.9494, 0.0171], ["O", 0.5924, 0.5995, 0.9452], ["Ga", 0.0111, 0.504, 0.6051]]}, "structure_after_r2scan": {"lattice_angstrom": [[11.632, -0.091, -0.0], [-0.091, 11.868, 0.068], [-0.0, 0.068, 11.743]], "sites_fractional": [["Ga", 0.7072, 0.1919, 0.312], ["O", 0.8844, 0.8446, 0.1976], ["O", 0.4427, 0.2369, 0.4917], ["O", 0.7861, 0.4756, 0.1269], ["O", 0.4691, 0.6378, 0.2334], ["Ga", 0.4553, 0.2285, 0.7458], ["O", 0.2683, 0.8223, 0.2808], ["Ga", 0.2664, 0.5849, 0.5249], ["O", 0.553, 0.4736, 0.1205], ["Ga", 0.8063, 0.9397, 0.306], ["Ga", 0.3388, 0.1201, 0.5468], ["O", 0.0933, 0.1448, 0.946], ["O", 0.6818, 0.7278, 0.1186], ["Ga", 0.0608, 0.7859, 0.8848], ["O", 0.8703, 0.3221, 0.8895], ["Ga", 0.3023, 0.0064, 0.8046], ["Ga", 0.4394, 0.1634, 0.2659], ["N", 0.3795, 0.8693, 0.8478], ["Ga", 0.5001, 0.5287, 0.4761], ["Ga", 0.5472, 0.9562, 0.2998], ["Ga", 0.4182, 0.485, 0.2119], ["Ga", 0.052, 0.0572, 0.8172], ["N", 0.8436, 0.1001, 0.3053], ["Si", 0.7541, 0.9266, 0.583], ["Si", 0.6721, 0.3941, 0.1204], ["O", 0.1838, 0.4013, 0.3502], ["O", 0.0435, 0.5357, 0.2344], ["Ga", 0.1729, 0.2399, 0.6787], ["Si", 0.1188, 0.2632, 0.0129], ["O", 0.2254, 0.2385, 0.5331], ["Ga", 0.4795, 0.5461, 0.8478], ["O", 0.3987, 0.7036, 0.0194], ["O", 0.6858, 0.8437, 0.886], ["O", 0.2357, 0.608, 0.361], ["O", 0.4727, 0.8511, 0.6355], ["O", 0.2008, 0.0306, 0.203], ["O", 0.287, 0.8871, 0.0704], ["Ga", 0.87, 0.694, 0.6956], ["Ga", 0.269, 0.5958, 0.0139], ["O", 0.7757, 0.3445, 0.682], ["Si", 0.1762, 0.5187, 0.2678], ["O", 0.8736, 0.1727, 0.59], ["O", 0.0176, 0.9882, 0.0899], ["Ga", 0.7472, 0.1754, 0.7054], ["Ga", 0.6657, 0.8769, 0.059], ["N", 0.3228, 0.5189, 0.879], ["O", 0.0749, 0.241, 0.1403], ["O", 0.9718, 0.4812, 0.7605], ["O", 0.4525, 0.2668, 0.8962], ["O", 0.0366, 0.2664, 0.7453], ["O", 0.2589, 0.2871, 0.0115], ["O", 0.4132, 0.003, 0.2267], ["Ga", 0.8952, 0.4769, 0.2395], ["Si", 0.7809, 0.2452, 0.9617], ["O", 0.1358, 0.9304, 0.8855], ["O", 0.718, 0.2614, 0.4539], ["O", 0.9178, 0.9948, 0.7921], ["O", 0.6285, 0.9305, 0.5119], ["O", 0.4888, 0.8304, 0.3641], ["N", 0.2683, 0.5143, 0.1528], ["Si", 0.3964, 0.8407, 0.9897], ["O", 0.8368, 0.1871, 0.0704], ["Ga", 0.2085, 0.604, 0.7705], ["Ga", 0.9135, 0.1051, 0.4557], ["Si", 0.986, 0.365, 0.8277], ["O", 0.0009, 0.7436, 0.7517], ["Ga", 0.3889, 0.1841, 0.0141], ["O", 0.3059, 0.2252, 0.3137], ["N", 0.1554, 0.555, 0.6309], ["Ga", 0.8423, 0.3221, 0.5415], ["O", 0.57, 0.1089, 0.3397], ["O", 0.2806, 0.0243, 0.4441], ["O", 0.5436, 0.436, 0.7683], ["O", 0.6734, 0.941, 0.2116], ["N", 0.7063, 0.0109, 0.6954], ["O", 0.5116, 0.8931, 0.044], ["O", 0.772, 0.7991, 0.6269], ["Si", 0.9213, 0.8947, 0.0698], ["O", 0.6229, 0.6517, 0.4927], ["Ga", 0.5468, 0.9959, 0.6546], ["Ga", 0.3192, 0.3636, 0.8827], ["Ga", 0.9311, 0.1934, 0.1914], ["Ga", 0.198, 0.1107, 0.345], ["O", 0.9555, 0.7872, 0.998], ["O", 0.8883, 0.6131, 0.5637], ["O", 0.6667, 0.3121, 0.2296], ["Ga", 0.6561, 0.7029, 0.8387], ["Ga", 0.78, 0.6635, 0.4621], ["O", 0.7397, 0.148, 0.8679], ["Ga", 0.0466, 0.3273, 0.3865], ["O", 0.5092, 0.6862, 0.7669], ["O", 0.9223, 0.3278, 0.2808], ["Ga", 0.5499, 0.6391, 0.0936], ["O", 0.7434, 0.6056, 0.7537], ["O", 0.4756, 0.219, 0.1299], ["O", 0.0781, 0.3714, 0.936], ["Ga", 0.1614, 0.012, 0.0266], ["Ga", 0.5398, 0.7835, 0.5032], ["O", 0.8196, 0.5927, 0.3199], ["Ga", 0.5836, 0.292, 0.527], ["O", 0.1652, 0.6691, 0.9129], ["N", 0.4107, 0.0773, 0.6905], ["Si", 0.2951, 0.9301, 0.2057], ["O", 0.0548, 0.1637, 0.3896], ["O", 0.1779, 0.0836, 0.7243], ["Si", 0.4094, 0.78, 0.7405], ["O", 0.3001, 0.7124, 0.696], ["Ga", 0.3264, 0.3418, 0.4347], ["O", 0.3051, 0.2993, 0.7418], ["O", 0.5931, 0.2176, 0.6676], ["O", 0.7647, 0.7954, 0.3704], ["Ga", 0.6784, 0.4653, 0.6988], ["O", 0.8563, 0.9628, 0.4928], ["O", 0.6139, 0.4436, 0.5471], ["Ga", 0.3694, 0.7174, 0.3276], ["Ga", 0.7861, 0.7181, 0.2338], ["O", 0.4519, 0.4274, 0.3508], ["O", 0.3621, 0.46, 0.5388], ["O", 0.6766, 0.3253, 0.0005], ["Ga", 0.7751, 0.9795, 0.8503], ["O", 0.4067, 0.6675, 0.4805], ["N", 0.9702, 0.3986, 0.4994], ["O", 0.3066, 0.0678, 0.9543], ["O", 0.8031, 0.9543, 0.0184], ["O", 0.5935, 0.6042, 0.9461], ["Ga", 0.0097, 0.5055, 0.6053]]}, "run_times": ["r²SCAN and HSE06 on the channel's crystal in our DFT code (4 atoms): 11 s on 16 vCPUs (Intel Xeon).", "melt, quench and vibrations of the glass with PET-MAD, 6 runs (126 atoms): 2,310 to 6,948 s each on 4 vCPUs (AMD EPYC).", "r²SCAN relaxation of the glass in our DFT code, 6 runs (126 atoms): 260 to 411 s each on 16 vCPUs (Intel Xeon).", "levels of the glass in our DFT code, once with HSE06 and twice with dielectric-dependent PBE0, 6 runs (126 atoms): 639 to 1,216 s each on 16 vCPUs (Intel Xeon).", "melt and quench of the insulator on the channel with PET-MAD, 10 runs (303 atoms): 795 to 1,922 s each on 16 vCPUs (AMD EPYC, Intel Xeon).", "r²SCAN relaxation of the stack in our DFT code, 10 runs (393 atoms): 368 to 1,239 s each on 16 vCPUs (Intel Xeon)."]}